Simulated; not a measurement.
{"formula": "Sc3AgZn8", "space_group": "P3m1", "property": "relaxed structure and formation energy", "method": {"name": "r²SCAN", "program": "dft", "known_error": "On alloys and other crystals with few anions or none in our tests, it missed measured formation enthalpies by 0.05 eV per atom and volumes by 1.5% on average. Its competing phases and elements may have used any of our builds. Put on one zero, their energies agreed within 0.13 meV per atom in nine of ten, but about one magnetic run in fifty ended in another state."}, "notes": ["A learned potential took the relaxation's first steps, and DFT finished it. No distortion of lower symmetry was looked for, except any that an order of spins or orbitals brings, so the crystal may be unstable against one.", "The hull is built from a list of measured and predicted phases of these elements, in the same method. Most of those were relaxed by a learned potential and then loosely by DFT, which in a few left the potential's cell as it was.", "In our tests the cohesive energies of 22 transition metals missed by 0.4 eV per atom on average, and a compound carries its elements' errors in proportion.", "The states at the Fermi level are averaged over about 0.1 eV.", "A label such as Sc1 counts that element's sites, in the structure's order.", "The formation energy is relative to hcp Sc (ferromagnetic in r²SCAN, unlike the real metal; the moments lower that metal by about 40 meV per Sc atom), fcc Ag and hcp Zn.", "Our list of phases has no other structure of this formula, so none was compared."], "structure": {"cell": {"a": 5.147, "c": 8.415}, "sites": [["Sc", "1a", 0, 0, 0], ["Sc", "1a", 0, 0, 0.3773], ["Sc", "1b", "1/3", "2/3", 0.5081], ["Ag", "1b", "1/3", "2/3", 0.8749], ["Zn", "1c", "2/3", "1/3", 0.4478], ["Zn", "1c", "2/3", "1/3", 0.9422], ["Zn", "3d", 0.4965, 0.5035, 0.1923], ["Zn", "3d", 0.837, 0.163, 0.6913]], "relaxed_in": "r²SCAN", "before_relaxation": {"source": "a calculated one from the Alexandria database", "space_group": "P3m1", "cell": {"a": 5.21, "c": 8.474}, "sites": [["Sc", "1a", 0, 0, 0], ["Sc", "1a", 0, 0, 0.3768], ["Sc", "1b", "1/3", "2/3", 0.5058], ["Ag", "1b", "1/3", "2/3", 0.8749], ["Zn", "1c", "2/3", "1/3", 0.4458], ["Zn", "1c", "2/3", "1/3", 0.9414], ["Zn", "3d", 0.4963, 0.5037, 0.192], ["Zn", "3d", 0.8373, 0.1627, 0.6895]]}}, "values": {"formation_energy_eV_per_atom": -0.329, "energy_above_hull_meV_per_atom": 18, "cohesive_energy_eV_per_atom": 2.56, "band_gap_eV": 0.0, "states_at_fermi_level_per_eV_per_atom": 0.56, "unenhanced_sommerfeld_coefficient_mJ_per_K2_per_mol_of_atoms": 1.31, "density_g_per_cm3": 6.59, "volume_Å3_per_atom": 16.08, "magnetic_order": "none", "dimensions_of_bonding": 3, "is_polar": true, "nearest_neighbours_Å": {"Zn–Zn": 2.52, "Sc–Zn": 2.98, "Ag–Zn": 3.0}, "neighbours": {"Sc1": "12 Zn (3 at 2.98, 3 at 3.01 and 6 at 3.04 Å), 3 Ag at 3.15 Å and 1 Sc at 3.18 Å", "Sc2": "12 Zn (9 at 3.01 and 3 at 3.03 Å) and 4 Sc (3 at 3.17 and 1 at 3.18 Å)", "Sc3": "12 Zn (6 at 3.00, 3 at 3.01 and 3 at 3.03 Å), 1 Ag at 3.09 Å and 3 Sc at 3.17 Å", "Ag": "12 Zn (6 at 3.00, 3 at 3.02 and 3 at 3.04 Å) and 4 Sc (1 at 3.09 and 3 at 3.15 Å)", "Zn1": "6 Zn (3 at 2.55 and 3 at 2.63 Å) and 6 Sc (3 at 3.01 and 3 at 3.03 Å) [icosahedron]", "Zn2": "6 Zn (3 at 2.59 and 3 at 2.60 Å), 3 Sc at 3.01 Å and 3 Ag at 3.02 Å [icosahedron]", "Zn3": "6 Zn (2 at 2.52, 1 at 2.59 and 3 at 2.63 Å), 5 Sc (2 at 3.01, 1 at 3.03 and 2 at 3.04 Å) and 1 Ag at 3.04 Å [icosahedron]", "Zn4": "6 Zn at 2.52 to 2.63 Å, 4 Sc (1 at 2.98, 2 at 3.00 and 1 at 3.01 Å) and 2 Ag at 3.00 Å [icosahedron]"}, "lowest_mixture_of_other_formulas": [{"formula": "ScZn3", "space_group": "Pnma", "share_of_atoms": 0.75, "formation_energy_eV_per_atom": -0.359, "structure_is_by_analogy": true}, {"formula": "Sc2Ag4Zn3", "space_group": "Fmmm", "share_of_atoms": 0.188, "formation_energy_eV_per_atom": -0.276, "structure_is_by_analogy": true}, {"formula": "ScZn2", "space_group": "P6/mmm", "share_of_atoms": 0.062, "formation_energy_eV_per_atom": -0.407, "structure_is_by_analogy": true}], "energy_above_that_mixture_meV_per_atom": 18}, "notes_on_the_results": {"notes": ["No lower state came from starting with parallel or opposed spins."]}, "run_times": {"relaxation_and_ground_state": ["The learned potential PET-MAD, first guess at the structure, which DFT may not use (12 atoms): 13 s on 4 vCPUs (AMD EPYC).", "r²SCAN single point, 8 runs (12 atoms): from 16 s (240 k-points, light settings) to 51 s (240 k-points, spin-polarised, light settings) on 4 vCPUs (AMD EPYC), summing to 4.6 min.", "r²SCAN single point, 4 runs (24 atoms, spin-polarised, light settings): from 23 s (144 k-points) to 67 s (120 k-points) on 16 vCPUs (AMD EPYC), summing to 2.9 min.", "r²SCAN relaxation (12 atoms, 243 k-points, 4 steps): 9 s on 16 vCPUs (AMD EPYC).", "r²SCAN single point with band energies (12 atoms, 288 k-points, bands at 173 k-points): 17 s on 16 vCPUs (AMD EPYC).", "Together these used 72 vCPU-minutes."]}}